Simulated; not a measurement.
{"formula": "Ca4Pt2Au", "space_group": "R-3m", "property": "electric field gradients and quadrupole couplings", "method": {"name": "r²SCAN", "program": "dft", "known_error": "In our tests on 74 crystals, 83 quadrupole couplings of various elements lay typically 10% from the measured ones, and within 25% four times in five, though small ones can be far off."}, "notes": ["Spin–orbit coupling is left out, which can move the gradients at and beside Pt and Au. In our tests it moved some heavy elements' by next to nothing, and Bi's in Bi₂Se₃ by over half."], "caution": "Some of these results are doubtful; see the notes after them.", "values": {"sites": null}, "structure": {"cell": {"a": 4.956, "c": 24.249}, "sites": [["Ca", "6c", 0, 0, 0.1267], ["Ca", "6c", 0, 0, 0.3774], ["Pt", "6c", 0, 0, 0.2506], ["Au", "3a", 0, 0, 0]], "relaxed_in": "r²SCAN", "starting_structure": "a calculated one from the Alexandria database"}, "ground_state": {"method": "r²SCAN", "program": "dft", "energy_above_hull_meV_per_atom": 40, "magnetic_order": "none"}, "notes_on_the_results": {"notes": ["The gradients are for atoms at rest. Vzz is the tensor's principal value of largest size, in 10²¹ V/m², and η its asymmetry. C_Q is the size of eQVzz/h, for ¹⁹⁷Au, which has spin 3/2 and Q = +547 mb (Stone, IAEA, INDC(NDS)-0833, 2021). A site's number counts its element's sites in the structure's order. None is given as a value, since a gradient at Au didn't settle.", "The gradient at Au didn't settle, since its Vzz of about −0.40 changes by 0.19 on a coarser mesh of k-points.", "Vzz at other sites: Ca1 −1.65, Ca2 +1.49, Pt −2.70.", "At another element's site that isn't called unsure, a coarser mesh of k-points may change the gradient by up to a quarter, or by 0.04 × 10²¹ V/m² where it is small."]}, "run_times": {"this_property": ["r²SCAN single point with electric field gradients (7 atoms, 2,704 k-points, 800 eV cutoff): 37 s on 16 vCPUs (AMD EPYC).", "r²SCAN single point with electric field gradients (7 atoms, 1,323 k-points, 800 eV cutoff): 50 s on 4 vCPUs (AMD EPYC).", "Together these used 13 vCPU-minutes."]}}